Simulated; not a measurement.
{"formula": "Ca2Pd9As3", "space_group": "C2/c", "property": "plasma frequency and Fermi velocity", "method": {"name": "r²SCAN", "program": "The DFT code and BoltzTraP2 26.3.1", "known_error": "In our tests on 28 metals, its plasma frequencies missed the measured ones by 13% in the median and were mostly too high, most of all in the magnets Fe and FeSn, at 1.7 and 2.6 times the measured."}, "notes": ["BoltzTraP2 interpolated the bands from 2573 irreducible k-points. The sums over the Fermi surface are at 300 K, without spin–orbit coupling. The plasma frequency is Drude's, unscreened. All electrons are taken to have one mean free path λ, which isn't calculated. Correlations that make electrons heavier are left out."], "values": {"plasma_frequency_eV": 2.7, "rms_fermi_velocity_1e5_m_per_s": 3.1, "resistivity_times_mean_free_path_1e-16_ohm_m2": 22.6, "lowest_plasma_frequency_eV": 2.3, "highest_plasma_frequency_eV": 3.13, "resistivity_times_mean_free_path_along_best_axis_1e-16_ohm_m2": 17.3, "resistivity_times_mean_free_path_along_worst_axis_1e-16_ohm_m2": 31.7}, "structure": {"cell": {"a": 13.631, "b": 7.611, "c": 10.123, "beta": 116.37}, "sites": [["Ca", "8f", 0.1739, 0.0876, 0.2441], ["Pd", "4e", 0, 0.3548, 0.25], ["Pd", "8f", 0.0544, 0.0624, 0.9148], ["Pd", "8f", 0.0932, 0.4069, 0.0271], ["Pd", "8f", 0.1041, 0.3198, 0.748], ["Pd", "8f", 0.232, 0.4145, 0.4375], ["As", "4c", 0.25, 0.25, 0], ["As", "8f", 0.0895, 0.2431, 0.5049]], "relaxed_in": "r²SCAN", "starting_structure": "a calculated one from the Alexandria database"}, "ground_state": {"method": "r²SCAN", "program": "dft", "energy_above_hull_meV_per_atom": 20, "magnetic_order": "none"}, "notes_on_the_results": {"notes": ["The plasma frequency is 3.13 eV at 12° from a, 2.60 along b and 2.30 at 12° from the normal to the ab plane, with a root mean square of 2.70. On their own k-mesh, these sums have 0.49 states per eV and atom at the Fermi level.", "The resistivity times λ is 17.3 × 10⁻¹⁶ Ω m² at 10° from a, 23.1 along b and 31.7 at 10° from the normal to the ab plane, with a harmonic mean of 22.6."]}, "run_times": {"this_property": ["r²SCAN single point with band energies, 15 runs (28 atoms, 100 k-points): from 53 s (bands at 55 k-points) to 6.0 min (bands at 429 k-points) on 16 vCPUs (Intel Xeon), summing to 49 min.", "BoltzTraP2, band interpolation and Boltzmann transport, 5 runs (28 atoms, 10 bands): from 3 s (55 irreducible k-points) to 40 s (2,573 irreducible k-points) on 4 vCPUs (AMD EPYC), summing to 58 s.", "Together these used 13 vCPU-hours."]}}